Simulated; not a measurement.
{"material": "amorphous Al₀.₉Ga₀.₁O₁.₅ on Si", "family": "amorphous insulators on silicon, germanium and other cubic channels", "design": {"channel": "Si", "host": "Al", "guest": "Ga", "share": 0.1, "nitrogen": 0}, "what": "one periodic stack of amorphous Al₀.₉Ga₀.₁O₁.₅ and Si(001), with two interfaces", "formula": "Al49Ga5O97Si88", "method": "A stack is periodic, with two abrupt interfaces on Si(001), and has no native oxide, interlayer, hydrogen or fixed charge. The insulator has just enough extra anions to take the electrons of the faces' cut bonds. The insulator was melted and quenched between the faces by the learned potential PET-MAD, with every mass set to 25 u, under restraints that keep the channel whole, its back bonds free of anions, the anions apart and the film unpolarised. Then r²SCAN relaxed it for up to about eight steps at one k-point, with the channel's inner planes held, and lined up the two sides by the potentials at their atoms. The insulator's edges are medians over 6 cells of the glass alone, which PET-MAD quenched and r²SCAN relaxed. They are from PBE0 with 1/ε∞ of exact exchange, in one snapshot of PET-MAD's zero-point and 300 K vibrations. The channel's edges are HSE06's at r²SCAN's lattice, with the valence edge raised as spin–orbit coupling raises r²SCAN's. The code is our DFT code, but for the channel's lattice and spin–orbit shift and the glass's ε∞, which are VASP's.", "check_against_measurements": {"summary": "This method failed its check, against internal photoemission from one group on 12 channels and photoemission from seven groups on silicon. Between channels, a change in the insulator's conduction edge over the channel's valence edge was 0.68 eV off (root mean square), where 0.5 was allowed and predicting no change gives 0.70. A change of insulator was 0.69 eV off for electrons, against 0.64, and 0.87 for holes, against 0.92. Without silica, both were about twice as far off as predicting no change. Against internal photoemission, the conduction edges of insulators other than silica lay 0.5 eV too low on silicon, on average, and 0.5 eV too high on germanium. Barriers for holes were 0.7 eV too high on average, and Al₂O₃'s and HfO₂'s on silicon 0.9 to 2.3 eV too high. Nine of the alloy channels weren't compared, SiGe among them. The channel's gap, which the barrier for electrons subtracts, is unchecked, as are the density, the permittivity and the bonds.", "properties": {}}, "caveats": ["The potential feels no long-range field, and it sets where the ions near the interface end up, and so the interface's dipole. Melting eight pairs again in r²SCAN moved their mean barriers by up to 0.7 eV, and the standard errors leave that out.", "A stack has a gap if r²SCAN gives it over 0.3 eV at its one k-point. The others are averaged in, and the mean is unsound if they are the majority.", "By our own rule, a cell is partly crystallised if its cations' strongest Bragg peak is over half a perfect crystal's. Glassy ones have 0.15 to 0.4 of it, and some lie between.", "The hybrid's gaps of these glasses can miss those of real films by about 2 eV either way. Silica's is 9.9 eV against a measured 8.9 (Afanas'ev and Stesmans, 2000)."], "why_null": "On silicon, melts by this potential put the conduction edges of Al₂O₃, AlN and ZrO₂ 0.9 to 1.7 eV below those from internal photoemission, so such melts' barriers are left null where the cations are mostly Al or mostly Zr.", "against_photoemission": "This very pair wasn't compared. In the check's Al₂O₃ on Si, the insulator's conduction edge over the channel's valence edge is 1.37 eV below the median of 4 series of measurements (whose values span 0.6 eV), and the barrier for holes is 1.87 eV above the median of 6 series of measurements (whose values span 1.0 eV). This design may miss by another amount.", "this_stack": {"electron_barrier_ev": null, "hole_barrier_ev": null, "r2scan_gap_at_one_k_point_ev": 0.121}, "mean_of_all_stacks": {"electron_barrier_ev": null, "hole_barrier_ev": null, "percent_with_a_gap": 80.0}, "partly_crystallised": false, "strongest_bragg_peak_of_the_cations": 0.202, "mean_atom_of_the_channel_faces": {"bonds_to_insulator_anions": 2.0, "bonds_to_insulator_cations": 0.0, "bonds_along_the_face": 0.0, "share_with_under_four_bonds": 0.0}, "largest_force_left_ev_angstrom": 0.133, "quench_ps": 14.1, "structure_from_learned_potential": {"lattice_angstrom": [[10.88, 0.0, 0.0], [0.0, 10.88, 0.0], [0.0, 0.0, 31.068]], "sites_fractional": [["Si", 0.9632, 0.9902, 0.4427], ["Si", 0.2838, 0.2697, 0.4384], ["Si", 0.0432, 0.5302, 0.44], ["Si", 0.2377, 0.7513, 0.4436], ["Si", 0.539, 0.0253, 0.4354], ["Si", 0.7315, 0.2361, 0.4265], ["Si", 0.489, 0.4815, 0.4448], ["Si", 0.7756, 0.7665, 0.4362], ["Si", 0.1377, 0.379, 0.3958], ["Si", 0.3855, 0.1272, 0.3938], ["Si", 0.123, 0.8868, 0.3993], ["Si", 0.3819, 0.6349, 0.4009], ["Si", 0.619, 0.3848, 0.3917], ["Si", 0.8768, 0.1222, 0.39], ["Si", 0.6361, 0.8766, 0.3924], ["Si", 0.8901, 0.6268, 0.3949], ["Si", 0.0067, 0.2553, 0.3515], ["Si", 0.2513, 0.0032, 0.3525], ["Si", 0.007, 0.7573, 0.3512], ["Si", 0.2589, 0.5071, 0.3522], ["Si", 0.5003, 0.254, 0.3486], ["Si", 0.7528, 0.0001, 0.3473], ["Si", 0.5028, 0.7516, 0.3521], ["Si", 0.7558, 0.5059, 0.3513], ["Si", 0.125, 0.125, 0.3064], ["Si", 0.375, 0.375, 0.3064], ["Si", 0.125, 0.625, 0.3064], ["Si", 0.375, 0.875, 0.3064], ["Si", 0.625, 0.125, 0.3064], ["Si", 0.875, 0.375, 0.3064], ["Si", 0.625, 0.625, 0.3064], ["Si", 0.875, 0.875, 0.3064], ["Si", 0.0, 0.0, 0.2626], ["Si", 0.25, 0.25, 0.2626], ["Si", 0.0, 0.5, 0.2626], ["Si", 0.25, 0.75, 0.2626], ["Si", 0.5, 0.0, 0.2626], ["Si", 0.75, 0.25, 0.2626], ["Si", 0.5, 0.5, 0.2626], ["Si", 0.75, 0.75, 0.2626], ["Si", 0.125, 0.375, 0.2189], ["Si", 0.375, 0.125, 0.2189], ["Si", 0.125, 0.875, 0.2189], ["Si", 0.375, 0.625, 0.2189], ["Si", 0.625, 0.375, 0.2189], ["Si", 0.875, 0.125, 0.2189], ["Si", 0.625, 0.875, 0.2189], ["Si", 0.875, 0.625, 0.2189], ["Si", 0.0, 0.25, 0.1751], ["Si", 0.25, 0.0, 0.1751], ["Si", 0.0, 0.75, 0.1751], ["Si", 0.25, 0.5, 0.1751], ["Si", 0.5, 0.25, 0.1751], ["Si", 0.75, 0.0, 0.1751], ["Si", 0.5, 0.75, 0.1751], ["Si", 0.75, 0.5, 0.1751], ["Si", 0.125, 0.125, 0.1313], ["Si", 0.375, 0.375, 0.1313], ["Si", 0.125, 0.625, 0.1313], ["Si", 0.375, 0.875, 0.1313], ["Si", 0.625, 0.125, 0.1313], ["Si", 0.875, 0.375, 0.1313], ["Si", 0.625, 0.625, 0.1313], ["Si", 0.875, 0.875, 0.1313], ["Si", 0.0052, 0.9997, 0.0861], ["Si", 0.2504, 0.2497, 0.0836], ["Si", 0.0017, 0.497, 0.0859], ["Si", 0.2482, 0.7539, 0.0865], ["Si", 0.496, 0.0041, 0.0854], ["Si", 0.752, 0.2492, 0.0852], ["Si", 0.5057, 0.492, 0.0902], ["Si", 0.7498, 0.7515, 0.0918], ["Si", 0.1279, 0.3802, 0.0376], ["Si", 0.3772, 0.1259, 0.0357], ["Si", 0.1311, 0.8805, 0.0383], ["Si", 0.3838, 0.6222, 0.0508], ["Si", 0.6204, 0.3711, 0.0419], ["Si", 0.8823, 0.1252, 0.0414], ["Si", 0.6347, 0.8784, 0.0484], ["Si", 0.8681, 0.6283, 0.0486], ["Si", 0.0236, 0.2282, 0.9945], ["Si", 0.2365, 0.0233, 0.9873], ["Si", 0.9705, 0.7689, 0.0052], ["Si", 0.2878, 0.4946, 0.0012], ["Si", 0.4819, 0.2745, 0.9905], ["Si", 0.7704, 0.9781, 0.001], ["Si", 0.5275, 0.7308, 0.0104], ["Si", 0.7239, 0.5269, 0.0045], ["Al", 0.4746, 0.4291, 0.5475], ["Al", 0.7932, 0.4373, 0.7395], ["O", 0.767, 0.9036, 0.6227], ["Al", 0.064, 0.4637, 0.8643], ["O", 0.2058, 0.5486, 0.7406], ["O", 0.7757, 0.4776, 0.5326], ["Ga", 0.0054, 0.1639, 0.8983], ["O", 0.3164, 0.8822, 0.6285], ["Al", 0.9794, 0.1406, 0.5354], ["Al", 0.1787, 0.5988, 0.6865], ["Al", 0.3867, 0.9992, 0.599], ["O", 0.5395, 0.8227, 0.8832], ["O", 0.955, 0.4052, 0.7586], ["O", 0.7056, 0.0506, 0.7726], ["O", 0.0645, 0.8677, 0.9015], ["O", 0.8809, 0.2699, 0.5402], ["O", 0.5389, 0.5047, 0.4973], ["O", 0.0497, 0.8021, 0.6125], ["Al", 0.8601, 0.9889, 0.7937], ["Al", 0.7323, 0.739, 0.6059], ["Al", 0.5219, 0.234, 0.8848], ["O", 0.7639, 0.2785, 0.7581], ["Al", 0.051, 0.403, 0.6225], ["Al", 0.0254, 0.7111, 0.9124], ["O", 0.8301, 0.8808, 0.7505], ["O", 0.805, 0.3218, 0.4588], ["Al", 0.5798, 0.2337, 0.6169], ["Al", 0.2774, 0.6234, 0.9075], ["O", 0.0435, 0.5164, 0.6683], ["Al", 0.7339, 0.1053, 0.9109], ["Al", 0.2054, 0.9324, 0.8851], ["Al", 0.1448, 0.8126, 0.7448], ["O", 0.5385, 0.9023, 0.7994], ["Al", 0.6573, 0.998, 0.6534], ["Al", 0.6472, 0.6284, 0.7908], ["O", 0.2181, 0.4203, 0.8441], ["O", 0.9629, 0.1751, 0.7104], ["O", 0.1405, 0.6388, 0.4538], ["Al", 0.2641, 0.5047, 0.5995], ["O", 0.9984, 0.9236, 0.8209], ["O", 0.378, 0.0141, 0.7503], ["Al", 0.9254, 0.2452, 0.7604], ["Al", 0.1691, 0.8637, 0.6457], ["O", 0.7869, 0.4613, 0.9649], ["Ga", 0.3633, 0.6142, 0.7661], ["Al", 0.1183, 0.0374, 0.8065], ["Al", 0.8569, 0.721, 0.7491], ["O", 0.5986, 0.3504, 0.5735], ["O", 0.4078, 0.5596, 0.8804], ["O", 0.2973, 0.5762, 0.6493], ["O", 0.9612, 0.1275, 0.7957], ["O", 0.9999, 0.4713, 0.4847], ["O", 0.1649, 0.7642, 0.6903], ["O", 0.4915, 0.6661, 0.8062], ["Al", 0.6767, 0.5957, 0.5166], ["O", 0.3459, 0.3379, 0.5501], ["O", 0.8726, 0.8734, 0.9872], ["O", 0.1248, 0.5944, 0.8941], ["Al", 0.9194, 0.8953, 0.8703], ["O", 0.2842, 0.7725, 0.7721], ["O", 0.812, 0.3807, 0.6849], ["O", 0.5953, 0.081, 0.8772], ["O", 0.1203, 0.192, 0.5568], ["O", 0.5789, 0.73, 0.6378], ["O", 0.3745, 0.3788, 0.9873], ["Al", 0.3816, 0.4196, 0.8472], ["Al", 0.8517, 0.2306, 0.6648], ["O", 0.8903, 0.734, 0.8821], ["Al", 0.7788, 0.3584, 0.5777], ["O", 0.4492, 0.8477, 0.5627], ["O", 0.1251, 0.1248, 0.9755], ["O", 0.2134, 0.3644, 0.6261], ["O", 0.2876, 0.8163, 0.4867], ["O", 0.6223, 0.6309, 0.9881], ["Al", 0.6124, 0.939, 0.8482], ["O", 0.5074, 0.2359, 0.7539], ["O", 0.0202, 0.711, 0.7535], ["O", 0.9845, 0.0643, 0.4867], ["O", 0.7119, 0.6885, 0.4741], ["O", 0.2755, 0.5812, 0.9605], ["O", 0.2713, 0.1248, 0.6163], ["Al", 0.8759, 0.5232, 0.6653], ["O", 0.9614, 0.2701, 0.9472], ["O", 0.0026, 0.2429, 0.6334], ["O", 0.2614, 0.9476, 0.8303], ["O", 0.8467, 0.6572, 0.6352], ["O", 0.2931, 0.9856, 0.9375], ["O", 0.2392, 0.2025, 0.4809], ["Al", 0.2083, 0.2486, 0.8491], ["O", 0.542, 0.0645, 0.6171], ["O", 0.6521, 0.7343, 0.7431], ["O", 0.4589, 0.283, 0.6496], ["O", 0.8692, 0.7578, 0.5661], ["Al", 0.658, 0.9015, 0.7534], ["O", 0.8699, 0.8746, 0.4534], ["O", 0.1209, 0.9774, 0.7482], ["O", 0.2218, 0.1804, 0.7953], ["O", 0.8854, 0.0469, 0.8979], ["Al", 0.8376, 0.3753, 0.9228], ["O", 0.7719, 0.9248, 0.8407], ["Ga", 0.0545, 0.5438, 0.7694], ["O", 0.807, 0.6575, 0.7974], ["O", 0.5204, 0.24, 0.9422], ["O", 0.3598, 0.2594, 0.872], ["Al", 0.2719, 0.1983, 0.5363], ["O", 0.3835, 0.3776, 0.4526], ["O", 0.4002, 0.4515, 0.7889], ["Al", 0.3043, 0.2468, 0.6515], ["Al", 0.9782, 0.6563, 0.5959], ["Al", 0.3412, 0.1654, 0.7528], ["Al", 0.0981, 0.1215, 0.6103], ["O", 0.9711, 0.0355, 0.58], ["Al", 0.8445, 0.604, 0.8506], ["Al", 0.372, 0.9044, 0.7899], ["O", 0.5963, 0.9121, 0.6978], ["Ga", 0.4711, 0.5086, 0.672], ["Al", 0.917, 0.8923, 0.595], ["O", 0.6716, 0.6014, 0.8535], ["O", 0.0036, 0.5573, 0.8239], ["Al", 0.6585, 0.1687, 0.7392], ["O", 0.4067, 0.5637, 0.5748], ["O", 0.2458, 0.194, 0.7043], ["O", 0.0963, 0.0109, 0.6568], ["O", 0.7433, 0.2613, 0.9029], ["O", 0.4526, 0.8129, 0.9766], ["O", 0.6339, 0.6704, 0.5642], ["Al", 0.542, 0.371, 0.7861], ["O", 0.8341, 0.5867, 0.7168], ["O", 0.9, 0.4798, 0.8864], ["Al", 0.8758, 0.3884, 0.501], ["O", 0.7023, 0.0323, 0.9594], ["O", 0.0185, 0.6864, 0.9665], ["O", 0.6369, 0.1357, 0.4484], ["O", 0.1045, 0.545, 0.5871], ["Ga", 0.4208, 0.8631, 0.9246], ["O", 0.052, 0.2966, 0.8667], ["O", 0.3461, 0.0498, 0.5438], ["O", 0.65, 0.4788, 0.7662], ["O", 0.7132, 0.1274, 0.6856], ["Al", 0.1056, 0.0923, 0.7062], ["Al", 0.4865, 0.7089, 0.5879], ["Al", 0.5564, 0.7507, 0.6952], ["O", 0.5447, 0.3479, 0.8427], ["Al", 0.5266, 0.6627, 0.8621], ["O", 0.1423, 0.0911, 0.8719], ["O", 0.7471, 0.2389, 0.6175], ["O", 0.2944, 0.7832, 0.8968], ["Al", 0.3898, 0.9126, 0.515], ["O", 0.4396, 0.6525, 0.7135], ["O", 0.8927, 0.447, 0.6084], ["O", 0.4977, 0.958, 0.4782]]}, "structure_after_r2scan": {"lattice_angstrom": [[10.88, 0.0, 0.0], [0.0, 10.88, 0.0], [0.0, 0.0, 31.068]], "sites_fractional": [["Si", 0.9549, 0.9836, 0.4429], ["Si", 0.2747, 0.2617, 0.4386], ["Si", 0.0353, 0.5245, 0.4412], ["Si", 0.2309, 0.744, 0.443], ["Si", 0.5331, 0.0214, 0.4377], ["Si", 0.7266, 0.2306, 0.4277], ["Si", 0.4785, 0.4738, 0.4458], ["Si", 0.7677, 0.7594, 0.4376], ["Si", 0.1306, 0.3745, 0.3958], ["Si", 0.3811, 0.1223, 0.3938], ["Si", 0.1175, 0.8832, 0.3993], ["Si", 0.3773, 0.6289, 0.4006], ["Si", 0.6144, 0.3816, 0.3928], ["Si", 0.8725, 0.1181, 0.3901], ["Si", 0.6293, 0.8724, 0.3934], ["Si", 0.8837, 0.622, 0.3951], ["Si", 0.0023, 0.2512, 0.3515], ["Si", 0.2477, 0.9992, 0.3526], ["Si", 0.0025, 0.7536, 0.352], ["Si", 0.2547, 0.5027, 0.3528], ["Si", 0.4972, 0.2508, 0.3496], ["Si", 0.7481, 0.9955, 0.3485], ["Si", 0.4988, 0.7479, 0.3524], ["Si", 0.7514, 0.5017, 0.3517], ["Si", 0.125, 0.125, 0.3064], ["Si", 0.375, 0.375, 0.3064], ["Si", 0.125, 0.625, 0.3064], ["Si", 0.375, 0.875, 0.3064], ["Si", 0.625, 0.125, 0.3064], ["Si", 0.875, 0.375, 0.3064], ["Si", 0.625, 0.625, 0.3064], ["Si", 0.875, 0.875, 0.3064], ["Si", 0.0, 0.0, 0.2626], ["Si", 0.25, 0.25, 0.2626], ["Si", 0.0, 0.5, 0.2626], ["Si", 0.25, 0.75, 0.2626], ["Si", 0.5, 0.0, 0.2626], ["Si", 0.75, 0.25, 0.2626], ["Si", 0.5, 0.5, 0.2626], ["Si", 0.75, 0.75, 0.2626], ["Si", 0.125, 0.375, 0.2189], ["Si", 0.375, 0.125, 0.2189], ["Si", 0.125, 0.875, 0.2189], ["Si", 0.375, 0.625, 0.2189], ["Si", 0.625, 0.375, 0.2189], ["Si", 0.875, 0.125, 0.2189], ["Si", 0.625, 0.875, 0.2189], ["Si", 0.875, 0.625, 0.2189], ["Si", 0.0, 0.25, 0.1751], ["Si", 0.25, 0.0, 0.1751], ["Si", 0.0, 0.75, 0.1751], ["Si", 0.25, 0.5, 0.1751], ["Si", 0.5, 0.25, 0.1751], ["Si", 0.75, 0.0, 0.1751], ["Si", 0.5, 0.75, 0.1751], ["Si", 0.75, 0.5, 0.1751], ["Si", 0.125, 0.125, 0.1313], ["Si", 0.375, 0.375, 0.1313], ["Si", 0.125, 0.625, 0.1313], ["Si", 0.375, 0.875, 0.1313], ["Si", 0.625, 0.125, 0.1313], ["Si", 0.875, 0.375, 0.1313], ["Si", 0.625, 0.625, 0.1313], ["Si", 0.875, 0.875, 0.1313], ["Si", 0.0036, 0.0005, 0.086], ["Si", 0.2506, 0.2491, 0.0835], ["Si", 0.0008, 0.4979, 0.0864], ["Si", 0.2472, 0.7537, 0.0866], ["Si", 0.4952, 0.0045, 0.0859], ["Si", 0.7499, 0.2502, 0.0857], ["Si", 0.503, 0.4934, 0.0903], ["Si", 0.7492, 0.751, 0.0921], ["Si", 0.1256, 0.3792, 0.0383], ["Si", 0.3767, 0.124, 0.0349], ["Si", 0.126, 0.8766, 0.0382], ["Si", 0.3801, 0.6217, 0.0501], ["Si", 0.6157, 0.3696, 0.0424], ["Si", 0.8781, 0.1263, 0.0417], ["Si", 0.6304, 0.8765, 0.0493], ["Si", 0.8651, 0.6259, 0.0486], ["Si", 0.0208, 0.2288, 0.9953], ["Si", 0.2291, 0.021, 0.9894], ["Si", 0.9622, 0.769, 0.0052], ["Si", 0.2832, 0.4917, 0.0017], ["Si", 0.4785, 0.2743, 0.99], ["Si", 0.7638, 0.9789, 0.0029], ["Si", 0.5239, 0.7308, 0.0103], ["Si", 0.7177, 0.5255, 0.0059], ["Al", 0.4563, 0.4184, 0.5488], ["Al", 0.7645, 0.4303, 0.7396], ["O", 0.743, 0.8962, 0.6239], ["Al", 0.0403, 0.4606, 0.8637], ["O", 0.1796, 0.5427, 0.7416], ["O", 0.7612, 0.4703, 0.5328], ["Ga", 0.9549, 0.1651, 0.893], ["O", 0.2915, 0.8762, 0.6292], ["Al", 0.9614, 0.1326, 0.5358], ["Al", 0.1502, 0.5965, 0.6882], ["Al", 0.3631, 0.9923, 0.6002], ["O", 0.5157, 0.816, 0.8833], ["O", 0.9253, 0.3989, 0.7596], ["O", 0.6778, 0.0443, 0.7724], ["O", 0.0413, 0.8597, 0.9002], ["O", 0.865, 0.2631, 0.5408], ["O", 0.5237, 0.4986, 0.4981], ["O", 0.0251, 0.798, 0.6138], ["Al", 0.8331, 0.9807, 0.793], ["Al", 0.7097, 0.732, 0.6067], ["Al", 0.4847, 0.221, 0.885], ["O", 0.7348, 0.2717, 0.7583], ["Al", 0.029, 0.3963, 0.6237], ["Al", 0.0028, 0.7045, 0.9117], ["O", 0.8021, 0.8734, 0.7498], ["O", 0.803, 0.3162, 0.4588], ["Al", 0.5603, 0.2237, 0.617], ["Al", 0.2546, 0.6183, 0.9084], ["O", 0.019, 0.5088, 0.6695], ["Al", 0.7117, 0.0994, 0.9129], ["Al", 0.1789, 0.9317, 0.8861], ["Al", 0.1152, 0.8086, 0.7463], ["O", 0.5102, 0.8984, 0.8001], ["Al", 0.6326, 0.9908, 0.6541], ["Al", 0.6208, 0.6219, 0.7913], ["O", 0.1927, 0.4125, 0.8445], ["O", 0.936, 0.1687, 0.7112], ["O", 0.1332, 0.6329, 0.4534], ["Al", 0.238, 0.5075, 0.6019], ["O", 0.9716, 0.9147, 0.8198], ["O", 0.3485, 0.0077, 0.7507], ["Al", 0.8962, 0.2385, 0.7613], ["Al", 0.1447, 0.8592, 0.6471], ["O", 0.7754, 0.4512, 0.967], ["Ga", 0.3363, 0.6101, 0.7675], ["Al", 0.0894, 0.0324, 0.8077], ["Al", 0.8287, 0.7137, 0.7487], ["O", 0.583, 0.346, 0.5751], ["O", 0.3833, 0.5518, 0.8809], ["O", 0.2698, 0.5777, 0.6511], ["O", 0.9304, 0.1209, 0.7968], ["O", 0.9908, 0.4673, 0.486], ["O", 0.1384, 0.7613, 0.6919], ["O", 0.4656, 0.6607, 0.8071], ["Al", 0.6623, 0.5886, 0.5174], ["O", 0.3396, 0.3156, 0.5472], ["O", 0.8649, 0.8748, 0.9879], ["O", 0.1036, 0.5876, 0.8945], ["Al", 0.8942, 0.8862, 0.8696], ["O", 0.2543, 0.7678, 0.774], ["O", 0.7867, 0.3722, 0.6851], ["O", 0.5735, 0.0761, 0.8787], ["O", 0.1032, 0.1816, 0.5563], ["O", 0.5554, 0.7202, 0.6387], ["O", 0.3726, 0.3799, 0.9855], ["Al", 0.3544, 0.4122, 0.848], ["Al", 0.8289, 0.2227, 0.6651], ["O", 0.865, 0.7274, 0.8826], ["Al", 0.7598, 0.3485, 0.5783], ["O", 0.4303, 0.8348, 0.5636], ["O", 0.1222, 0.1245, 0.9797], ["O", 0.1941, 0.3615, 0.625], ["O", 0.2806, 0.8077, 0.486], ["O", 0.6193, 0.6307, 0.9884], ["Al", 0.5876, 0.9323, 0.8486], ["O", 0.4789, 0.229, 0.7542], ["O", 0.992, 0.7031, 0.7527], ["O", 0.9719, 0.0583, 0.4868], ["O", 0.7016, 0.6825, 0.4751], ["O", 0.2605, 0.5793, 0.9616], ["O", 0.2486, 0.1176, 0.6167], ["Al", 0.8504, 0.5142, 0.6655], ["O", 0.9629, 0.2733, 0.9485], ["O", 0.9842, 0.2367, 0.6345], ["O", 0.2369, 0.9455, 0.8319], ["O", 0.8239, 0.6484, 0.6351], ["O", 0.2751, 0.9815, 0.9384], ["O", 0.2251, 0.1898, 0.4794], ["Al", 0.176, 0.2414, 0.8496], ["O", 0.5202, 0.0545, 0.6166], ["O", 0.6233, 0.7282, 0.7439], ["O", 0.4386, 0.2685, 0.6492], ["O", 0.8457, 0.754, 0.5669], ["Al", 0.6303, 0.8953, 0.754], ["O", 0.8629, 0.8673, 0.4536], ["O", 0.0928, 0.9735, 0.7488], ["O", 0.1938, 0.1748, 0.7955], ["O", 0.8571, 0.0278, 0.8987], ["Al", 0.837, 0.3723, 0.9255], ["O", 0.7451, 0.9142, 0.8391], ["Ga", 0.0264, 0.5367, 0.7692], ["O", 0.7809, 0.6499, 0.7973], ["O", 0.5186, 0.2405, 0.9408], ["O", 0.3265, 0.2494, 0.8747], ["Al", 0.2548, 0.1845, 0.5354], ["O", 0.3738, 0.3693, 0.4525], ["O", 0.3752, 0.4466, 0.7902], ["Al", 0.2834, 0.2406, 0.6512], ["Al", 0.9552, 0.6539, 0.5966], ["Al", 0.3129, 0.159, 0.7528], ["Al", 0.0772, 0.1153, 0.6107], ["O", 0.9489, 0.0296, 0.5804], ["Al", 0.8195, 0.5988, 0.8507], ["Al", 0.3439, 0.9, 0.7909], ["O", 0.5688, 0.906, 0.6981], ["Ga", 0.4391, 0.5083, 0.6742], ["Al", 0.8929, 0.888, 0.5963], ["O", 0.6461, 0.5943, 0.8537], ["O", 0.9796, 0.555, 0.8238], ["Al", 0.6299, 0.162, 0.739], ["O", 0.3829, 0.5521, 0.5758], ["O", 0.2195, 0.1894, 0.704], ["O", 0.0718, 0.0061, 0.6573], ["O", 0.7709, 0.2441, 0.9016], ["O", 0.4502, 0.8143, 0.9764], ["O", 0.6138, 0.659, 0.5651], ["Al", 0.5148, 0.3631, 0.7866], ["O", 0.8046, 0.5792, 0.7164], ["O", 0.8806, 0.481, 0.8878], ["Al", 0.866, 0.3839, 0.5026], ["O", 0.6873, 0.0363, 0.9634], ["O", 0.0031, 0.6839, 0.9661], ["O", 0.6324, 0.1306, 0.4498], ["O", 0.0797, 0.5431, 0.5881], ["Ga", 0.3975, 0.855, 0.9254], ["O", 0.0202, 0.2948, 0.8637], ["O", 0.3256, 0.0365, 0.5444], ["O", 0.6223, 0.472, 0.7671], ["O", 0.687, 0.1208, 0.6858], ["Al", 0.0796, 0.0878, 0.7067], ["Al", 0.4665, 0.6967, 0.5884], ["Al", 0.5294, 0.7456, 0.6959], ["O", 0.514, 0.3335, 0.8433], ["Al", 0.5014, 0.6559, 0.8627], ["O", 0.1055, 0.0875, 0.8711], ["O", 0.7284, 0.2258, 0.6169], ["O", 0.2707, 0.778, 0.8982], ["Al", 0.3781, 0.9037, 0.5161], ["O", 0.4103, 0.6517, 0.7147], ["O", 0.8707, 0.4364, 0.6097], ["O", 0.4879, 0.9561, 0.4803]]}, "definitions": "The barrier for holes is the channel's valence edge less the insulator's, and that for electrons is the insulator's conduction edge less the channel's. By our own rule, the glass's valence edge passes over one filled level for every 20 anions, which in oxides usually puts it 0.2 to 0.7 eV under the highest, and with nitrogen can put it further. Its conduction edge passes over up to as many empty levels that are spread over fewer than ten atoms.", "run_times": ["r²SCAN and HSE06 on the channel's crystal in our DFT code (8 atoms): 26 s on 16 vCPUs (Intel Xeon).", "melt, quench and vibrations of the glass with PET-MAD, 6 runs (125 atoms): 2,882 to 3,469 s each on 4 vCPUs (AMD EPYC).", "r²SCAN relaxation of the glass in our DFT code, 6 runs (125 atoms): 82 to 259 s each on 16 vCPUs (AMD EPYC).", "levels of the glass in our DFT code, once with HSE06 and twice with dielectric-dependent PBE0, 6 runs (125 atoms): 186 to 327 s each on 16 vCPUs (AMD EPYC).", "melt and quench of the insulator on the channel with PET-MAD, 10 runs (239 atoms): 1,036 to 1,414 s each on 16 vCPUs (AMD EPYC).", "r²SCAN relaxation of the stack in our DFT code, 10 runs (239 atoms): 105 to 224 s each on 16 vCPUs (Intel Xeon)."]}